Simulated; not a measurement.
{"formula": "Ga2Te5", "space_group": "I4/m", "property": "electric field gradients and quadrupole couplings", "method": {"name": "r²SCAN+rVV10", "program": "dft", "known_error": "In our tests on 74 crystals, 83 quadrupole couplings of various elements lay typically 10% from the measured ones, and within 25% four times in five, though small ones can be far off."}, "notes": ["The gradients are for atoms at rest. Vzz is the tensor's principal value of largest size. A coupling is the size of eQVzz/h, for the isotope's tabulated quadrupole moment Q (Stone, IAEA, INDC(NDS)-0833, 2021). A site's number counts its element's sites in the structure's order.", "Spin–orbit coupling is left out, which can move the gradients at and beside Te. In our tests it moved some heavy elements' by next to nothing, and Bi's in Bi₂Se₃ by over half.", "The remaining notes are on the crystal's structure and ground state.", "Without spin–orbit coupling, a narrow gap in r²SCAN+rVV10 of a compound of Sb, Te, Hg or Tl can be too wide as well as too narrow."], "caution": "The crystal's structure or ground state is in some doubt; see the notes after the results.", "values": {"sites": {"Ga": {"Vzz_1e21_V_per_m2": -0.93, "asymmetry": 0.0, "Vzz_axis": "along c", "isotope": "69Ga", "quadrupole_coupling_size_MHz": 3.85, "highest_NQR_line_MHz": 1.93}, "Te1": {"Vzz_1e21_V_per_m2": -105, "asymmetry": 0.0}, "Te2": {"Vzz_1e21_V_per_m2": -17.5, "asymmetry": 0.27}}}, "structure": {"cell": {"a": 8.011, "c": 6.86}, "sites": [["Ga", "4d", 0, 0.5, 0.25], ["Te", "2a", 0, 0, 0], ["Te", "8h", 0.1851, 0.33, 0]], "relaxed_in": "r²SCAN+rVV10", "starting_structure": "a calculated one from the Materials Project"}, "ground_state": {"method": "r²SCAN+rVV10", "program": "dft", "energy_above_hull_meV_per_atom": 0, "magnetic_order": "none"}, "notes_on_the_results": {"notes": ["By Löwdin's projections, Ga's p orbital along the axis of Vzz holds 0.61 electrons, and the two across it 0.64 each on average. These counts move charge from anions to cations, so they compare only between sites with like neighbours, and to about 0.03 electron. So small an imbalance says little about the gradient.", "The remaining notes are on the crystal's structure and ground state.", "Only estimates put some other structures of this formula higher, so one may still be lower. They rest on stored DFT results in the DFT code's r²SCAN, shifted by a fit to the scale of the DFT code's r²SCAN+rVV10. Only the shift depends on structures that a learned potential relaxed."]}, "run_times": {"this_property": ["r²SCAN+rVV10 single point with electric field gradients (7 atoms, 192 k-points): 9 s on 4 vCPUs (AMD EPYC).", "r²SCAN+rVV10 single point (7 atoms, 192 k-points): 12 s on 4 vCPUs (AMD EPYC).", "Together these used 84 vCPU-seconds."]}}